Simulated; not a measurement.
{"formula": "MgHfO3", "space_group": "R3c", "property": "surface energy and band edges", "of": {"face": "(1 0 -1 4)", "terminations": ["half a plane of O, with O at 0.82 Å and Mg at 1.19 Å beneath it as cut", "half a plane of O, with O at 0.87 Å and Hf at 1.18 Å beneath it as cut"]}, "method": {"name": "r²SCAN on a slab", "program": "dft"}, "notes": ["The cut leaves half of one plane on each side, and a face that ends in a whole plane can have very different values.", "The cut breaks 9.9 Hf–O (2.03 to 2.16 Å) and 9.9 Mg–O (2.05 to 2.20 Å) bonds per nm², for the two new faces together.", "The slab's two sides differ, so its energy and stress are their means, and any pair of numbers is in the order of the terminations.", "The slab is bare and stoichiometric. A learned potential (PET-OMat) chose its cut.", "The values leave out spin–orbit coupling.", "The remaining notes are on the crystal's structure and ground state.", "The gap in r²SCAN is typically 20 to 30% too narrow, by our tests."], "caution": "Some of these results are doubtful; see the notes after them.", "structure": {"cell": {"a": 5.262, "c": 14.206}, "sites": [["Mg", "6a", 0, 0, 0], ["Hf", "6a", 0, 0, 0.2106], ["O", "18b", 0.0345, 0.3618, 0.2739]], "relaxed_in": "r²SCAN", "starting_structure": "a calculated one, made by putting other elements into a structure from the Materials Project or the Crystallography Open Database and relaxing it with the learned potential PET-OMat", "slab": {"atoms": 120, "thickness_A": 16.8, "surface_cell": {"a": 9.33, "b": 9.33, "gamma": 68.7}}}, "values": {"mean_surface_energy_J_per_m2": null, "ionisation_energy_eV": null, "electron_affinity_eV": null}, "ground_state": {"method": "r²SCAN", "program": "dft", "energy_above_hull_meV_per_atom": 32, "magnetic_order": "none"}, "notes_on_the_results": {"notes": ["As cut, the slab has an electric field inside, from a polar cut or from charge that passes between its sides, and it wasn't relaxed. Another termination of this face needn't have one. Such a field tilts a slab's levels, and makes its energy depend on its thickness. So its figures are unreliable, and none is given as a value."], "on_the_method": {"known_error": "None applies, since it gives no value."}}, "run_times": {"this_property": ["The learned potential PET-OMat, first guess at the structure, which DFT may not use (10 atoms): 8 s on 4 vCPUs (Intel Xeon).", "The learned potential PET-OMat, screening and relaxations of candidate slabs, 5 runs (at most 128 atoms): from 98 s (1 face) to 4.6 min (13 faces) on 16 vCPUs, summing to 13 min.", "r²SCAN relaxation in a fixed cell, 2 runs (40 atoms, 9 k-points, cell with vacuum): 2.2 min (5 steps) and 2.2 min (6 steps) on 4 vCPUs (Intel Xeon).", "r²SCAN relaxation in a fixed cell, 2 runs (60 atoms, 9 k-points, cell with vacuum): 40 s (5 steps) and 51 s (7 steps) on 16 vCPUs (AMD EPYC).", "r²SCAN single point, 9 runs: from 9 s (10 atoms, 120 k-points) to 66 s (40 atoms, 12 k-points, cell with vacuum) on 4 vCPUs, summing to 5.9 min.", "r²SCAN single point, 14 runs: from 21 s (50 atoms, 16 k-points, cell with vacuum) to 11 min (120 atoms, 36 k-points, cell with vacuum) on 16 vCPUs (AMD EPYC), summing to 29 min.", "r²SCAN single point with band energies, 2 runs (60 atoms, 12 k-points, bands at 29 k-points, cell with vacuum): 83 s to 1.8 min each on 16 vCPUs (AMD EPYC).", "r²SCAN single point with band energies (10 atoms, 4×4×4 k-mesh, bands at 1 k-point): 8 s on 4 vCPUs (AMD EPYC).", "HSE06 single point with band energies (10 atoms, 4×4×4 k-mesh, bands at 5 k-points): 24 s on 16 vCPUs (Intel Xeon).", "HSE06 single point, 2 runs (40 atoms, 6 k-points, cell with vacuum): 7.6 to 8.6 min each on 16 vCPUs (AMD EPYC).", "Together these used 18 vCPU-hours.", "These runs were for 6 cuts of its faces together."]}}